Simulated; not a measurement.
{"series": "Loss of NMe2 from Si(NMe2)Z3 as a radical, in the gas", "what_changes": "the ligand Z, which stays", "about": "These values are gathered from the members' own records, and the series may have further members that aren't given here. A pair of members is compared in the methods that have both. The methods disagree on it if two put it in opposite orders, each by more than any stated margin, and it's otherwise too close to tell if one is within that margin. Signs are counted likewise. A percentage is null where the mean size is within the margin. Agreement between methods doesn't show that they're right.", "quantities": [{"quantity": "the reaction's enthalpy at 298 K, in kJ/mol", "methods_and_checks": ["Single points, in Gaussian bases, on PBE0-D3(BJ) structures, with shared vibrational and spin–orbit terms. CCSD(T) is in a triple-zeta basis, with MP2's correction to quadruple zeta. A member may never have been made. The check that follows covers only the members that are marked as within it. On 36 measured main-group bond enthalpies (nearly all to H, halogens or alkyls, and none of them to Ga or In), ωB97M-V is off by a mean of 10 kJ/mol (3.1%), and passes the marks that were set beforehand."], "members": [{"member": "SiH3(NMe2) (Z = H)", "ωB97M-V": 377.5, "PBE0-D3(BJ)": 354.1, "r²SCAN-D4": 338.4, "ωB97M(2)": 380.8, "CCSD(T)": 375.2}, {"member": "SiMe3(NMe2) (Z = Me)", "ωB97M-V": 403.3, "PBE0-D3(BJ)": 374.0, "r²SCAN-D4": 360.4, "ωB97M(2)": 404.1, "CCSD(T)": 399.9}, {"member": "SiF3(NMe2) (Z = F)", "ωB97M-V": 446.7, "PBE0-D3(BJ)": 420.3, "r²SCAN-D4": 406.6, "ωB97M(2)": 445.6, "CCSD(T)": 447.0}, {"member": "SiCl3(NMe2) (Z = Cl)", "ωB97M-V": 411.3, "PBE0-D3(BJ)": 384.5, "r²SCAN-D4": 367.9, "ωB97M(2)": 416.3, "CCSD(T)": 412.4}, {"member": "Si(NH2)3(NMe2) (Z = NH2, amido)", "ωB97M-V": 421.5, "PBE0-D3(BJ)": 392.6, "r²SCAN-D4": 377.6, "ωB97M(2)": 424.1, "CCSD(T)": 421.4}, {"member": "Si(NMe2)4 (Z = NMe2, dimethylamido)", "ωB97M-V": 422.7, "PBE0-D3(BJ)": 390.5, "r²SCAN-D4": 373.0, "ωB97M(2)": 420.9, "CCSD(T)": 417.8}, {"member": "Si(NMe2)(OH)3 (Z = OH, hydroxo)", "ωB97M-V": 431.6, "PBE0-D3(BJ)": 403.4, "r²SCAN-D4": 387.9, "ωB97M(2)": 432.3, "CCSD(T)": 431.5}, {"member": "Si(NMe2)(OMe)3 (Z = OMe, methoxo)", "ωB97M-V": 435.6, "PBE0-D3(BJ)": 405.9, "r²SCAN-D4": 390.0, "ωB97M(2)": 434.1, "CCSD(T)": 433.5}, {"member": "Si(NMe2)(OiPr)3 (Z = OiPr, isopropoxo)", "ωB97M-V": 440.9, "PBE0-D3(BJ)": 409.7, "r²SCAN-D4": 394.2, "ωB97M(2)": 437.7, "CCSD(T)": 437.2}], "agreement": {"margin": 4.0, "all methods": {"on_each_member's_sign": {"agree": 9, "disagree": 0}, "on_each_pair's_order": {"agree": 33, "disagree": 0, "too_close_to_tell": 3}}, "PBE0-D3(BJ) against ωB97M-V": {"on_each_member's_sign": {"agree": 9, "disagree": 0}, "on_each_pair's_order": {"agree": 33, "disagree": 0, "too_close_to_tell": 3}, "mean_difference": -28.5, "mean_absolute_difference_as_percent_of_the_mean_size": 6.8, "mean_absolute_difference_in_changes_between_members_as_percent_of_their_mean_size": 12.6}, "r²SCAN-D4 against ωB97M-V": {"on_each_member's_sign": {"agree": 9, "disagree": 0}, "on_each_pair's_order": {"agree": 34, "disagree": 0, "too_close_to_tell": 2}, "mean_difference": -43.9, "mean_absolute_difference_as_percent_of_the_mean_size": 10.4, "mean_absolute_difference_in_changes_between_members_as_percent_of_their_mean_size": 15.2}, "ωB97M(2) against ωB97M-V": {"on_each_member's_sign": {"agree": 9, "disagree": 0}, "on_each_pair's_order": {"agree": 33, "disagree": 0, "too_close_to_tell": 3}, "mean_difference": 0.533, "mean_absolute_difference_as_percent_of_the_mean_size": 0.5, "mean_absolute_difference_in_changes_between_members_as_percent_of_their_mean_size": 13.0}, "CCSD(T) against ωB97M-V": {"on_each_member's_sign": {"agree": 9, "disagree": 0}, "on_each_pair's_order": {"agree": 33, "disagree": 0, "too_close_to_tell": 3}, "mean_difference": -1.69, "mean_absolute_difference_as_percent_of_the_mean_size": 0.5, "mean_absolute_difference_in_changes_between_members_as_percent_of_their_mean_size": 10.0}}}, {"quantity": "the length of the bond that breaks, in Å", "methods_and_checks": ["Relaxed in PBE0-D3(BJ), in the DFT code. On 33 measured gas-phase bond lengths, PBE0-D3(BJ) is off by a mean of 0.009 Å (0.5%), and passes the marks that were set beforehand."], "members": [{"member": "SiH3(NMe2) (Z = H)", "PBE0-D3(BJ)": 1.717}, {"member": "SiMe3(NMe2) (Z = Me)", "PBE0-D3(BJ)": 1.735}, {"member": "SiF3(NMe2) (Z = F)", "PBE0-D3(BJ)": 1.671}, {"member": "SiCl3(NMe2) (Z = Cl)", "PBE0-D3(BJ)": 1.685}, {"member": "Si(NH2)3(NMe2) (Z = NH2, amido)", "PBE0-D3(BJ)": 1.72}, {"member": "Si(NMe2)4 (Z = NMe2, dimethylamido)", "PBE0-D3(BJ)": 1.72}, {"member": "Si(NMe2)(OH)3 (Z = OH, hydroxo)", "PBE0-D3(BJ)": 1.697}, {"member": "Si(NMe2)(OMe)3 (Z = OMe, methoxo)", "PBE0-D3(BJ)": 1.698}, {"member": "Si(NMe2)(OiPr)3 (Z = OiPr, isopropoxo)", "PBE0-D3(BJ)": 1.703}]}]}